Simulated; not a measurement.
{"formula": "Ga3AlP4", "space_group": "P-43m", "property": "point defect", "of": {"defect": "C on P's site"}, "method": {"name": "r²SCAN supercell at one k-point, searched from several starting structures in PBEsol, corrected for its size, and set against HSE06's band edges, with the energies of the states that are stable or nearly so from a larger supercell of 96 atoms", "program": "VASP 6.6.1, with our DFT code for the band edges and the permittivity, and pydefect 0.10.1 for the correction", "known_error": "Twenty-four acceptors' levels were 0.26 eV from measured ones on average, and mostly too deep; formation energies were 0.5 eV off for Schottky and Frenkel pairs, nearly all in halides, and a like calculation of neutral oxygen vacancies was 0.8 eV off; those tests had no larger supercell, with which 21 acceptors' error fell from 0.22 to 0.16 eV."}, "notes": ["Charges from +1 to −1 were calculated, in a supercell of 48 atoms whose images lie 9.5 Å apart. There, at one mean-value k-point, away from Γ, VASP relaxed twelve defect structures with PBEsol, and then, with r²SCAN, the best at each charge that the defect held. A relaxation stops, often at its first step in the second functional, once it is predicted to gain under 4 meV more in the first or 8 meV in the second, and that gain is counted. One that runs out of steps may have up to 50 meV left. The size correction (after Kumagai and Oba) uses a static permittivity of 10.9.", "Only the nearest neighbours are listed, so longer bonds may be left out.", "The remaining notes are on the crystal's structure and ground state.", "The gap in r²SCAN is typically 20 to 30% too narrow, by our tests."], "caution": "Some of these results are doubtful; see the notes after them.", "structure": {"cell": {"a": 5.46}, "sites": [["Ga", "3c", 0, 0.5, 0.5], ["Al", "1a", 0, 0, 0], ["P", "4e", 0.25, 0.25, 0.25]], "relaxed_in": "r²SCAN", "starting_structure": "an ordered model of a disordered alloy, made by putting other elements into a structure from the Materials Project or the Crystallography Open Database and relaxing it with the learned potential PET-OMat"}, "values": {"host_band_gap_eV": 2.29, "stable_charges": [0, -1], "transition_levels": [{"charges": "0/-1", "above_valence_band_eV": 0.08, "below_conduction_band_eV": 2.22, "kind": "shallow acceptor"}], "formation_energy_with_fermi_level_at_valence_band_top_eV": {"0": 2.27, "-1": 2.35}, "formation_energy_with_fermi_level_in_mid_gap_eV": 1.2, "growth_for_these_energies": {"favours_the_defect": "most", "chemical_potentials_from_elements_at_0_K_eV": {"C": 0.0, "P": -1.05}, "in_equilibrium_with": ["elemental C", "elemental Ga", "solid AlP from the Materials Project"]}}, "ground_state": {"method": "r²SCAN", "program": "our DFT code", "energy_above_hull_meV_per_atom": 3, "magnetic_order": "none"}, "notes_on_the_results": {"notes": ["Aligned by the mean electrostatic potential, HSE06's valence-band top lies 0.27 eV below r²SCAN's, and its conduction-band bottom 0.14 eV above r²SCAN's, whose gap is 1.89 eV with the supercell's settings. Unless it is said below, a deep level stays put while those edges move, so its depth changes by that edge's shift.", "With r²SCAN, VASP also relaxed the states that are stable or nearly so in a larger supercell, of 96 atoms whose images lie 13.4 Å apart, and corrected them likewise. That changed their energies by 0.00 eV at −1. The results include those changes, while the structures and any other state's energy are the first cell's. Counting from the valence-band top, the first cell alone gave (0/−1) shallow, about 0.076 eV from the valence-band top by a hydrogen-like model.", "The level (0/−1) is shallow: no deeper state of its hole was found by a search that began in PBEsol, and a hydrogen-like model with a calculated band mass of 0.67 free-electron masses binds it by roughly 0.076 eV.", "At a charge of −1, it has 1 Al at 2.00 Å and 3 Ga at 2.03 Å, where P had 3 Ga at 2.36 Å and 1 Al at 2.36 Å.", "These energies put the crystal 3 meV per atom above its competing phases of other formulas, which is within the functional's error, so it is taken as level with them, which narrows the chemical potentials' range or fixes them.", "With the Fermi level at the valence-band top, the formation energy is 3.61 eV at a charge of +1. By these runs that charge is never stable, and in a larger cell the defect may not keep it."]}, "run_times": {"this_property": ["Our DFT code, r²SCAN single point (8 atoms, 54 k-points): 4 s on 4 vCPUs (AMD EPYC).", "Our DFT code, HSE06 single point with band energies (8 atoms, 54 k-points, bands at 2 k-points): 17 s on 16 vCPUs (AMD EPYC).", "Our DFT code, r²SCAN single point with band energies (8 atoms, 108 k-points, bands at 4 k-points): 5 s on 4 vCPUs (AMD EPYC).", "Our DFT code, r²SCAN DFPT Γ-point phonons, permittivity and Born charges with their ground state (8 atoms, 5×5×5 k-mesh, 5×5×5 k-mesh for the density and further k-points of its own for the field's response): 19 s on 16 vCPUs (AMD EPYC).", "pydefect, finite-size charge corrections, 11 runs: 2 s each on 4 vCPUs (AMD EPYC), summing to 22 s.", "Its runs, timed or not, include those on the perfect crystal, and any on an element, but not those behind its hull of competing phases."]}}